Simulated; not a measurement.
{"formula": "PdCl2", "space_group": "Pnnm", "property": "effective masses", "method": {"name": "r²SCAN+rVV10 without spin–orbit coupling or phonons, as the bare bands' conductivity masses, averaged over each edge's carriers at 300 K", "program": "The DFT code and BoltzTraP2 26.3.1"}, "notes": ["A carrier's mass is the harmonic mean over directions.", "The distance to the next band is the least at one k-point, among the states within 0.1 eV of the edge.", "Coordinates of k are in the reciprocal axes of the conventional cell.", "The remaining notes are on the crystal's structure and ground state.", "A real form can lie above another if it is made at high pressure or temperature. DFT can also misrank two forms, as r²SCAN puts rutile above anatase, and hcp Co above bcc."], "caution": "Some of these results are doubtful; see the notes after them.", "structure": {"cell": {"a": 3.676, "b": 10.851, "c": 3.374}, "sites": [["Pd", "2a", 0, 0, 0], ["Cl", "4g", 0.3323, 0.3654, 0]], "relaxed_in": "r²SCAN+rVV10", "starting_structure": "a calculated one from the Materials Project"}, "values": {"electron_mass_mₑ": 0.92, "electron_masses_by_direction_mₑ": {"along c": 0.46, "along b": 1.1, "along a": 6.4}, "electron_density_of_states_mass_mₑ": 2.2, "effective_density_of_conduction_states_at_300_K_per_cm3": 8e+19, "conduction_bottom_at": "near k = (0, 0, 0.27)", "distance_to_the_next_conduction_band_eV": 0.33, "hole_mass_mₑ": 2.3, "hole_masses_by_direction_mₑ": {"along c": 1.7, "along a": 2.3, "along b": 3.9}, "hole_density_of_states_mass_mₑ": 3.3, "effective_density_of_valence_states_at_300_K_per_cm3": 1.5e+20, "valence_top_at": "Γ", "distance_to_the_next_valence_band_eV": 0.0}, "ground_state": {"method": "r²SCAN+rVV10", "program": "dft", "energy_above_hull_meV_per_atom": 36, "magnetic_order": "none"}, "notes_on_the_results": {"notes": ["The gap of these bands, 0.97 eV, is well under HSE06's with spin–orbit coupling, 2.32, so their edges may be other states than the real ones, or have other shapes.", "The remaining notes are on the crystal's structure and ground state.", "The crystal's relaxation began in space group P2/m with 6 atoms in the primitive cell, and ended within 0.03 Å of the higher symmetry of space group Pnnm.", "The crystal lies 36 meV per atom above another structure of this formula, one from the Materials Project in space group P2_1/c.", "In our tests on compounds of Rh, Ir, Pd, Pt or Au with oxygen or a halogen, so narrow a gap in r²SCAN+rVV10 was typically 45 to 65% narrower than HSE06's, which may itself be too wide."], "on_the_method": {"known_error": "These bands' gap is far from HSE06's, which our tests don't cover, and a light band's mass can then be off by a factor of two or more."}}, "run_times": {"this_property": ["r²SCAN+rVV10 single point with band energies, 2 runs (6 atoms, 72 k-points): 7 s (bands at 1 k-point) and 11 s (bands at 80 k-points) on 4 vCPUs (AMD EPYC).", "r²SCAN+rVV10 single point with band energies, 5 runs (6 atoms, 72 k-points): from 7 s (bands at 286 k-points) to 10 s (bands at 320 k-points) on 16 vCPUs (AMD EPYC), summing to 40 s.", "BoltzTraP2, band interpolation and Boltzmann transport (6 atoms, 6 bands, 823 irreducible k-points): 34 s on 4 vCPUs (AMD EPYC).", "Together these used 14 vCPU-minutes."]}}